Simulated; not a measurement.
{"formula": "Ba4IrPt", "space_group": "C2/c", "property": "orbital make-up of the electronic states", "method": {"name": "r²SCAN+rVV10, with Löwdin's projections of the states", "program": "our DFT code", "known_error": "In our tests on 61 crystals, our DFT code and VASP agreed within 0.05 eV on a centre and 1 point on a share nine times in ten, but another choice of orbitals often changes a share by 10 to 60% of itself, and typically moves a centre by 0.1 eV, or by 0.3 for an early metal's d and 0.7 for a metal's p."}, "notes": ["Our DFT code projects the states on free atoms' orbitals, made orthogonal by Löwdin's method, and our own script averages over energy, so counts and shares are approximate.", "A shell's centre is the mean energy of the middle 80% of its filled states, over all its element's atoms, and its marks are the means around their 10% and 90% points. Its count includes its share of the bonds, so a formally empty shell has one too.", "Energies are from the Fermi level, and states are counted down to −12 eV, or −17 for Ba 5p. A shell may have gaps between its marks, so its centre is a mean and needn't be a level. Weight in a distant band can pull a mark far out, and the centre too.", "Densities of states are of both spins, and are converged to about 5%, except beside narrow peaks and in dips. Those at the Fermi level are averaged over about 0.1 eV, so beside a steep edge they take in its tail.", "The rest of the states lies in shells that aren't named, such as most elements' outer s, or in no orbital, as between the atoms. Most metals' empty p shells aren't projected on, so their neighbours' counts and shares take in part of that weight.", "The empty d shell of Ba is projected on for the shares, and not for the counts.", "The d shell of Ba is wide enough to take in part of the neighbours' states, so its weight at the Fermi level can be too high.", "These states are calculated without spin–orbit coupling, which would split Ba 5p, Ir 5d and Pt 5d."], "values": {"filled_shells": {"Ba 5p": {"electrons_per_atom": 6.0, "centre_eV": -13.82, "lower_mark_eV": -14.2, "upper_mark_eV": -13.4}, "Ir 5d": {"electrons_per_atom": 8.9, "centre_eV": -1.71, "lower_mark_eV": -2.0, "upper_mark_eV": -1.4}, "Pt 5d": {"electrons_per_atom": 9.5, "centre_eV": -2.75, "lower_mark_eV": -3.0, "upper_mark_eV": -2.4}}, "states_at_the_fermi_level_per_eV_per_atom": 0.65, "mean_states_per_eV_per_atom_in_ranges_from_the_fermi_level": {"−1.5 to 0 eV": 0.51, "−0.3 to 0 eV": 0.63, "0 to 0.3 eV": 0.63, "0 to 1.5 eV": 0.84}, "shares_at_the_fermi_level_percent": {"Ba 5d": 66, "Ir 5d": 4, "Pt 5d": 1, "the rest": 28}, "states_at_the_fermi_level_per_eV_per_atom_of_its_element": {"Ba 5d": 0.64, "Ir 5d": 0.17, "Pt 5d": 0.054}}, "structure": {"cell": {"a": 9.113, "b": 17.813, "c": 7.703, "beta": 126.19}, "sites": [["Ba", "8f", 0.2411, 0.182, 0.249], ["Ba", "8f", 0.2438, 0.0489, 0.7423], ["Ir", "4e", 0, 0.0806, 0.25], ["Pt", "4e", 0, 0.574, 0.25]], "relaxed_in": "r²SCAN+rVV10", "starting_structure": "a calculated one from the Alexandria database"}, "ground_state": {"method": "r²SCAN+rVV10", "program": "our DFT code", "energy_above_hull_meV_per_atom": 84, "magnetic_order": "none"}, "notes_on_the_results": {"notes": ["Within 1.5 eV of the Fermi level the density of states, per eV and atom and averaged over about 0.1 eV, is highest (2.19) at the lower end of that range. Within 1.5 eV of the Fermi level it is lowest (0.036) at −1.20 eV."]}, "run_times": {"this_property": ["Our DFT code, r²SCAN+rVV10 single point with density of states, 2 runs (12 atoms, 6×6×6 k-mesh, 10×10×10 k-mesh for the density of states): 89 s to 1.7 min each on 16 vCPUs (AMD EPYC).", "Of these, the runs added for the analysis of the shells (methods run: r²SCAN+rVV10) used 24 vCPU-minutes.", "Of these, the runs added for the analysis of the Fermi level (methods run: r²SCAN+rVV10) used 28 vCPU-minutes.", "A calculation may also rest on runs that weren't added for it."]}}